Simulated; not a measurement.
{"property": "how strain changes a hop's barrier", "host": "rutile GeO2", "formula": "GeO2", "defect": "F on a site of O paired with a vacancy of O", "symbol": "F_O–v_O", "method": "Plane-wave PAW DFT, in a supercell of 144 sites with one k-point away from Γ, Gaussian smearing of 0.01 eV and no symmetry, at 0 K and without vibrations, dispersion or spin–orbit coupling. The starts are the lowest form and the highest saddle of the lowest path for long-range travel that a search with elastic bands had found in r²SCAN, without strain and with an older build. That path keeps the vacancy within 4.3 Å of the guest. r²SCAN relaxed the atoms to 0.005 eV/Å without strain, and to 0.01 at each strain of the series. The saddle, to twice those forces, came from a minimum-mode search that tested its curvature and order once but not its ends, and was mostly followed by relaxations across that mode and our own Newton steps along it. HSE06, PBEsol and DD-r²SCAN each moved the atoms again, without strain. Each method has its own lattice and elastic constants, and its cutoff's middle is 570 eV in r²SCAN, 510 eV in HSE06, 510 eV in PBEsol and 570 eV in DD-r²SCAN. DD-r²SCAN is a dielectric-dependent global hybrid on r²SCAN, whose 24.9% of exact exchange is the inverse of r²SCAN's optical permittivity. Each relaxed cell was searched for lower electronic states. A strained one starts from the unstrained structure and magnetic order, so another form may come lower under strain. Dipoles come from the stress less the perfect supercell's, averaged over the defect's own symmetry. Charged formation energies have Kumagai and Oba's correction, with r²SCAN's static permittivity and its slope in the strain. Their dipoles take the band edge's own slope, in place of the program's estimated offset. A barrier is a plain difference of energies.", "known_error": "This kind missed its check against measurements. The main methods missed five measured migration volumes, all small, by 93% of their mean size on average. Only one was in a host with a gap, germanium, where r²SCAN has the right sign but over twice the size. No saddle's anisotropy was checked. A migration volume can depend on the supercell's size, mostly in oxides and Ge. In r²SCAN a larger supercell changed 13 of 77 migration volumes by over 10% and 0.5 Å³, with a median of 19% among those. Ten of them were among the 32 in oxides, and two among the five in Ge.", "definitions": "Strain and stress are positive in tension. The conventional cell's a lies along x and its b in the plane of x and y, and tensors are listed as xx, yy, zz, yz, xz and xy. The elastic dipole is minus the formation energy's slope in the strain, with the atoms' chemical potentials fixed. The relaxation volume is that energy's slope in the pressure, where 1 Å³ is 6.24 meV/GPa. It's the crystal's change of volume at a fixed number of sites. An atom's listed neighbours are only its nearest, and may leave out bonds that are over about a tenth longer. So these volumes and the series leave out the new site that a vacancy's atom may take elsewhere, which its formation volume and enthalpy would include. A charged defect's values depend on where its electrons go, and have the Fermi level tied to the valence band's top unless they name the conduction band. Where a strain splits either edge, dipoles and slopes take its mean. The barrier is the saddle's energy over the lowest form's, which needn't lie beside it, and leaves out the defect's formation. The migration dipole is the saddle's less the mean over the lowest form's orientations, and a positive migration volume means that pressure raises the barrier. Under biaxial strain the crystal is a film on the named plane with a free face, and under uniaxial stress a bar along the named direction with free sides, both by linear elasticity.", "notes": ["Another saddle on the path lay within 0.15 eV of this one, and could become the highest under strain.", "Another form lay within 0.15 eV of the lowest, and could fall below it under strain.", "Another path's top lay within 0.15 eV of this saddle, and could come lower under strain.", "This charge needn't be the stable one at a given Fermi level.", "PBEsol has no value for the saddle, since its spin was shared out differently.", "In r²SCAN a first try at the saddle didn't finish, so its limits on the forces are 2.5 times the usual ones."], "host_crystal": {"space_group": "P4_2/mnm", "a_b_c_Å": {"r²SCAN": [4.412, 4.412, 2.87], "HSE06": [4.408, 4.408, 2.861], "PBEsol": [4.428, 4.428, 2.884], "DD-r²SCAN": [4.369, 4.369, 2.844]}, "volume_per_atom_Å3": {"r²SCAN": 9.31, "HSE06": 9.27, "PBEsol": 9.42, "DD-r²SCAN": 9.05}, "bulk_modulus_GPa": {"r²SCAN": 241, "HSE06": 244, "PBEsol": 220, "DD-r²SCAN": 274}, "elastic_constants_in_r²SCAN_GPa": {"C11": 324, "C12": 181, "C13": 177, "C33": 581, "C44": 157, "C66": 259}, "band_gap_eV": {"r²SCAN": 2.5, "HSE06": 3.85, "PBEsol": 1.58, "DD-r²SCAN": 5.43}, "gap_under_pressure_meV_per_GPa": {"r²SCAN": 51.4, "HSE06": 52.8, "PBEsol": 51.4, "DD-r²SCAN": 52.1}}, "lowest_form": {"charge": 1, "net_spin_μB": 0, "structure_in_r²SCAN": {"point_group_within_0.1_Å": "mm2", "in_words": "One F has 2 Ge at 1.93 Å, and lies on a site of O, which in the perfect crystal has 3 neighbours at a mean 1.89 Å. A site of O, which in the perfect crystal has 3 neighbours at a mean 1.89 Å, is empty, with 1 Ge at 1.22 Å and 2 Ge at 1.95 Å from its middle. The host's other largest moves are Ge by 0.69 Å.", "nearest_atoms_Å": ["F 1.36 1.36 0.00", "Ge -0.50 -0.50 0.00", "Ge 2.24 2.24 -1.48", "Ge 2.24 2.24 1.48", "Ge -2.25 -2.25 1.49", "Ge -2.25 -2.25 -1.49"]}, "Bader_charges_and_volumes_in_r²SCAN": "F -0.75 e and 10.6 Å³; the perfect host's Ge +2.61 e and 5.9 Å³; the perfect host's O -1.31 e and 11.0 Å³", "elastic_dipole_eV": {"r²SCAN": [-1.8, -1.8, -0.7, 0.0, 0.0, 6.4], "HSE06": [-1.8, -1.8, -0.8, 0.0, 0.0, 7.0], "PBEsol": [-1.6, -1.6, -0.4, 0.0, 0.0, 6.0], "DD-r²SCAN": [-2.4, -2.4, -1.4, 0.0, 0.0, 6.8]}, "relaxation_volume_Å3": {"r²SCAN": -1.1, "HSE06": -1.1, "PBEsol": -1.0, "DD-r²SCAN": -1.3}, "relaxation_volume_with_the_Fermi_level_at_the_conduction_band_Å3": {"r²SCAN": 7.1, "HSE06": 7.4, "PBEsol": 7.2, "DD-r²SCAN": 7.0}}, "saddle": {"charge": 1, "net_spin_μB": 0, "structure_in_r²SCAN": {"point_group_within_0.1_Å": "mm2", "in_words": "One F lies between the sites, with 1 Ge at 1.72 Å. A site of O, which in the perfect crystal has 3 neighbours at a mean 1.89 Å, is empty, with 1 Ge at 1.90 Å and 2 Ge at 2.14 to 2.16 Å from its middle. A second has the same distances. The host's other largest moves are Ge by 0.40 Å. The largest moments, in μB, are 0.39 on Ge and -0.39 on Ge.", "nearest_atoms_Å": ["F -0.05 -0.05 0.00", "Ge 1.16 1.16 0.00", "Ge 0.85 0.85 -2.93", "Ge 0.85 0.85 2.93", "Ge -1.49 -1.49 -1.43", "Ge -1.49 -1.49 1.43"]}, "Bader_charges_and_volumes_in_r²SCAN": "F -0.79 e and 11.1 Å³", "elastic_dipole_eV": {"r²SCAN": [22.1, 22.1, 14.2, 0.0, 0.0, 11.5], "HSE06": [22.7, 22.7, 13.9, 0.0, 0.0, 12.0], "DD-r²SCAN": [22.8, 22.8, 12.8, 0.0, 0.0, 12.2]}, "relaxation_volume_Å3": {"r²SCAN": 13.9, "HSE06": 14.1, "DD-r²SCAN": 12.4}, "relaxation_volume_with_the_Fermi_level_at_the_conduction_band_Å3": {"r²SCAN": 22.1, "HSE06": 22.5, "DD-r²SCAN": 20.7}}, "hop": {"largest_moves_between_its_ends": "F by (0.0, 0.0, 3.0) Å", "barrier_eV": {"r²SCAN": 3.46, "HSE06": 3.5, "DD-r²SCAN": 3.83}, "migration_dipole_eV": {"r²SCAN": [23.9, 23.9, 14.8, 0.0, 0.0, 11.5], "HSE06": [24.4, 24.4, 14.6, 0.0, 0.0, 12.0], "DD-r²SCAN": [25.2, 25.2, 14.2, 0.0, 0.0, 12.2]}, "migration_volume_Å3": {"r²SCAN": 14.9, "HSE06": 15.1, "DD-r²SCAN": 13.7}, "slopes_of_the_barrier": {"meV_per_%_of_biaxial_strain": {"(0 0 1)": {"r²SCAN": -387, "HSE06": -399, "DD-r²SCAN": -417}}, "meV_per_%_of_strain_under_uniaxial_stress": {"[1 0 0]": {"r²SCAN": -102, "HSE06": -110, "DD-r²SCAN": -109}}}, "classical_rates_with_an_assumed_prefactor_of_1e13_per_s": {"at_400_°C": {"log10_of_hops_per_s": {"r²SCAN": -12.9, "HSE06": -13.2, "DD-r²SCAN": -15.7}, "factor_at_1_GPa_of_pressure": {"r²SCAN": 0.2, "HSE06": 0.2, "DD-r²SCAN": 0.23}, "range_of_the_methods_in_decades": 2.7}}}, "agreement_of_the_methods": "Each of the defect's volumes and slopes has 3 to 4 methods. Of the 7 that aren't close to zero, they agree on every sign, and their range is a median 8% of the largest size.", "series_in_r²SCAN": {"hydrostatic_pressure": {"volume_change_%": [-1.5, 0.0, 1.5], "pressure_GPa": [3.79, 0.0, -3.44], "lowest_form": {"mean_distance_from_F_to_its_2_nearest_Ge_Å": [1.928, 1.931, 1.935], "mean_distance_from_an_empty_site_of_O_to_its_neighbours_Å": [1.692, 1.705, 1.718]}, "saddle": {"mean_distance_from_F_to_its_1_nearest_Ge_Å": [1.716, 1.717, 1.717], "mean_distance_from_an_empty_site_of_O_to_its_neighbours_Å": [2.045, 2.066, 2.087]}, "barrier_eV": [3.8, 3.465, 3.127]}, "biaxial_strain_on_(0 0 1)": {"strain_%": [-2.0, -1.0, 0.0, 1.0, 2.0], "stress_GPa": [-8.91, -4.21, 0.0, 3.72, 6.98], "volume_change_per_unit_strain": 1.39, "lowest_form": {"mean_distance_from_F_to_its_2_nearest_Ge_Å": [1.941, 1.936, 1.931, 1.928, 1.923], "mean_distance_from_an_empty_site_of_O_to_its_neighbours_Å": [1.698, 1.702, 1.705, 1.708, 1.711]}, "saddle": {"mean_distance_from_F_to_its_1_nearest_Ge_Å": [1.716, 1.717, 1.717, 1.717, 1.717], "mean_distance_from_an_empty_site_of_O_to_its_neighbours_Å": [2.029, 2.048, 2.066, 2.083, 2.099]}, "barrier_eV": [4.238, 3.854, 3.465, 3.083, 2.716]}, "uniaxial_stress_along_[1 0 0]": {"strain_%": [-1.0, 0.0, 1.0], "stress_GPa": [-2.09, 0.0, 2.06], "volume_change_per_unit_strain": 0.37, "lowest_form": {"mean_distance_from_F_to_its_2_nearest_Ge_Å": [1.932, 1.931, 1.93], "mean_distance_from_an_empty_site_of_O_to_its_neighbours_Å": [1.704, 1.705, 1.706]}, "saddle": {"mean_distance_from_F_to_its_1_nearest_Ge_Å": [1.717, 1.717, 1.717], "mean_distance_from_an_empty_site_of_O_to_its_neighbours_Å": [2.061, 2.066, 2.07]}, "barrier_eV": [3.559, 3.465, 3.355]}}, "run_times": ["r²SCAN relaxation and search for lower states of the perfect supercell, in the DFT code (144 atoms): 155 s on 8 vCPUs (Intel Xeon).", "r²SCAN relaxation and search for lower states, in the DFT code (143 atoms): 116 s on 8 vCPUs (AMD EPYC).", "r²SCAN relaxations and searches for lower states under strain of the perfect supercell, in the DFT code, 3 runs (144 atoms): 259 to 333 s each on 8 vCPUs (AMD EPYC).", "r²SCAN relaxations and searches for lower states under strain, in the DFT code (143 atoms): 637 s on 8 vCPUs (AMD EPYC).", "r²SCAN saddle search and search for lower states, in the DFT code, 2 runs (143 atoms): 1,951 to 2,301 s each on 8 vCPUs (AMD EPYC).", "r²SCAN saddle searches and searches for lower states under strain, in the DFT code (143 atoms): 1,833 s on 8 vCPUs (AMD EPYC).", "HSE06 relaxation and search for lower states of the perfect supercell, in the DFT code (144 atoms): 21 s on one H200.", "HSE06 relaxation and search for lower states, in the DFT code (143 atoms): 34 s on one H200.", "HSE06 saddle search and search for lower states, in the DFT code (143 atoms): 38 s on one H100.", "PBEsol relaxation and search for lower states of the perfect supercell, in the DFT code (144 atoms): 51 s on 8 vCPUs (AMD EPYC).", "PBEsol relaxation and search for lower states, in the DFT code (143 atoms): 88 s on 8 vCPUs (AMD EPYC).", "PBEsol saddle search and search for lower states, in the DFT code (143 atoms): 213 s on 8 vCPUs (AMD EPYC).", "DD-r²SCAN relaxation and search for lower states of the perfect supercell, in the DFT code (144 atoms): 28 s on one H200.", "DD-r²SCAN relaxation and search for lower states, in the DFT code (143 atoms): 36 s on one H200.", "DD-r²SCAN saddle search and search for lower states, in the DFT code (143 atoms): 34 s on one H100."]}